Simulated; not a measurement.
{"formula": "Hf4TaZn3", "space_group": "P4/mmm", "property": "magnetic ground state among collinear orders", "method": {"name": "r²SCAN", "program": "dft", "known_error": "On metals with no moment on V to Ni or in an f shell in our tests, it told rightly whether a magnet has a net moment or is an antiferromagnet in 4 of 7, gave moments to 7 of 18 that have no magnetic order, and made weak magnets' moments several times too large. Its competing phases and elements may have used any of our builds. Put on one zero, their energies agreed within 0.13 meV per atom in nine of ten, but about one magnetic run in fifty ended in another state."}, "notes": ["The moments are spins alone, and a site's is that within a sphere whose radius is about 0.4 of its atom's shortest bond.", "The values with spin–orbit coupling rest on a further run, with no atom moved and the spins started along c. All the others leave it out."], "caution": "Some of these results are doubtful; see the notes after them.", "structure": {"cell": {"a": 3.278, "c": 13.692}, "sites": [["Hf", "2g", 0, 0, 0.134], ["Hf", "2g", 0, 0, 0.3789], ["Ta", "1c", 0.5, 0.5, 0], ["Zn", "1d", 0.5, 0.5, 0.5], ["Zn", "2h", 0.5, 0.5, 0.2583]], "relaxed_in": "r²SCAN", "starting_structure": "a calculated one from the Alexandria database"}, "values": {"magnetic_order": "antiferromagnetic", "kind_of_order_is_decided_in_this_method": true, "net_moment_μB_per_formula_unit": 0.0, "site_moments_μB": {"Ta": [0.26, -0.26]}, "with_spin_orbit": {"sizes_of_spin_moments_μB": {"Ta": 0.23}}, "without_it_on_the_same_k_points": {"sizes_of_spin_moments_μB": {"Ta": 0.27}}, "list_of_orders": [{"order": "the ground state's order (spins opposed in all of the Ta–Ta pairs at 3.28 Å and none at 13.69 Å)", "energy_meV_per_magnetic_atom": -6.5}, {"order": "spins opposed in all of the Ta–Ta pairs at 3.28 Å and all at 13.69 Å", "energy_meV_per_magnetic_atom": -5.4}, {"order": "no moments", "energy_meV_per_magnetic_atom": 0}]}, "ground_state": {"method": "r²SCAN", "program": "dft", "energy_above_hull_meV_per_atom": 47}, "notes_on_the_results": {"notes": ["By their coarse meshes of k-points, the list's energies can be several meV off.", "Spins are opposed in all of the Ta–Ta pairs at 3.28 Å and in none at 4.64 Å. The spins form alternating (110) layers, 2.3 Å apart. Only some starts reach its moments, and DFT often gives such a metal moments that the real one lacks, so this one's may not be real.", "This is the lowest state found from eight collinear starts. The list's distances and energies, per Ta, are from rougher runs with fewer k-points, on the structure relaxed from parallel spins. With the full k-points, and relaxed only where that promised a gain, this state lies 4.3 meV per Ta below the state without moments. Relaxing this order promised next to no gain, so its structure is the one to which the parallel start relaxed."]}}